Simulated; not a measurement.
{"formula": "Be2Ge2As3P", "space_group": "C2", "property": "self-trapping of a carrier as a small polaron", "of": {"carrier": "electron"}, "method": {"name": "r²SCAN supercell at one k-point, searched from several distortions in PBEsol, with the carrier's self-interaction avoided by taking its energy from an orbital of the distorted, neutral cell and its forces from a run with a twentieth of it", "program": "VASP 6.6.1, with our DFT code for the permittivities", "known_error": "In 34 cases in oxides and halides, of which only three were free holes, it agreed with measurement on whether a carrier traps itself."}, "notes": ["A starting distortion around a single atom was calculated for Ge, and for no other element.", "Only a few of the crystal's bonds and sites were distorted, so a trap elsewhere isn't ruled out."], "structure": {"cell": {"a": 11.984, "b": 5.35, "c": 5.342, "beta": 116.46}, "sites": [["Be", "4c", 0.1216, 0, 0.8631], ["Ge", "4c", 0.1235, 0.4864, 0.379], ["As", "2a", 0, 0.7696, 0], ["As", "4c", 0.2501, 0.2428, 0.2199], ["P", "2b", 0, 0.2189, 0.5]], "relaxed_in": "r²SCAN", "starting_structure": "a calculated one from the Open Quantum Materials Database"}, "values": {"trapping_energy_eV": 0.0}, "ground_state": {"method": "r²SCAN", "program": "our DFT code", "energy_above_hull_meV_per_atom": 3, "magnetic_order": "none"}, "notes_on_the_results": {"notes": ["The supercell has 48 atoms, and its images lie 10.0 Å apart. In that cell, at one mean-value k-point, away from Γ, VASP relaxed two starting distortions with PBEsol, in which none bound the electron, and then the likeliest of them with r²SCAN. In r²SCAN, at that k-point, the undistorted cell's lowest empty orbital is 43% on As, 35% on Ge, 12% on Be and 10% on P, counting only what lies within spheres about the atoms, which would miss much of it if it is s-like.", "No self-trapped electron was found. From the likeliest starting structure it spread too far to count as localised in both functionals, even when the forces that it exerts on the atoms were artificially increased. So the trapping energy is given as 0. A large polaron, wider than the cell, isn't ruled out.", "The remaining notes are on the crystal's structure and ground state.", "At its size, the gap in r²SCAN is typically 20 to 40% too narrow, by our tests, and can be under half the real one."]}, "run_times": {"this_property": ["Our DFT code, r²SCAN single point (8 atoms, 60 k-points): 11 s on 4 vCPUs (AMD EPYC).", "Our DFT code, r²SCAN DFPT Γ-point phonons, permittivity and Born charges with their ground state (8 atoms, 128 k-points, 432-point k-mesh for the density and further k-points of its own for the field's response): 1.8 min on 16 vCPUs (AMD EPYC)."]}}